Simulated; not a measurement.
{"formula": "Rb3Bi2USe6", "space_group": "C2/m", "property": "effective masses", "method": {"name": "r²SCAN+rVV10 without spin–orbit coupling or phonons, as the bare bands' conductivity masses, averaged over each edge's carriers at 300 K", "program": "The DFT code and BoltzTraP2 26.3.1", "known_error": "We have no test on magnets or on bands as narrow as its holes', whose masses depend strongly on the functional, and whose real carriers often hop as small polarons."}, "notes": ["A carrier's mass is the harmonic mean over directions.", "The distance to the next band is the least at one k-point, among the states within 0.1 eV of the edge.", "The masses are averaged over magnetic domains.", "The moments are held in their order, which a real crystal may have lost at 300 K. Another order, even of nearly the same energy, can halve or double a heavy mass.", "Values are capped at 50 mₑ. A heavier mass is only rough, and the interpolation's noise can make it far too light.", "In reality an actinide's 5f bands are much changed by spin–orbit coupling and by correlation, which are left out, so the figures for any edge that is made of them are only a rough guide.", "The remaining notes are on the crystal's structure and ground state.", "A partly filled 5f shell has several states in r²SCAN, and a calculation can end in one that is up to 0.1 eV per atom above the lowest, with another gap and another ranking of the magnetic orders.", "The ground state's moments on uranium are the spins alone, without the orbital moments that spin–orbit coupling brings. The real moments on uranium, and their order, may be quite different, or they may vanish.", "r²SCAN puts the filled 5f levels of uranium too high and the empty ones too low, so the real gap may be much wider than r²SCAN's.", "With spin–orbit coupling a gap in r²SCAN+rVV10 is usually too narrow, so it needn't be nearer the real one than the gap without.", "r²SCAN+rVV10 can choose the wrong magnetic order, or give one to a crystal that really has none."], "caution": "Some of these results are doubtful; see the notes after them.", "values": {"electron_mass_mₑ": 0.69, "electron_masses_by_direction_mₑ": {"along a": 0.45, "along b": 0.49, "normal to the ab plane": 7.5}, "electron_density_of_states_mass_mₑ": 1.0, "effective_density_of_conduction_states_at_300_K_per_cm3": 2.6e+19, "distance_to_the_next_conduction_band_of_its_spin_eV": 0.4, "hole_mass_mₑ": "over 50", "hole_masses_by_direction_mₑ": {"along b": 46, "along a": "over 50", "normal to the ab plane": "over 50"}, "hole_density_of_states_mass_mₑ": 16, "effective_density_of_valence_states_at_300_K_per_cm3": 1.6e+21, "distance_to_the_next_valence_band_of_its_spin_eV": 0.05}, "structure": {"cell": {"a": 7.485, "b": 12.962, "c": 8.281, "beta": 107.52}, "sites": [["Rb", "2a", 0, 0, 0], ["Rb", "4g", 0, 0.332, 0], ["Bi", "4h", 0, 0.1665, 0.5], ["U", "2d", 0, 0.5, 0.5], ["Se", "4i", 0.2352, 0, 0.7043], ["Se", "8j", 0.2343, 0.3335, 0.7038]], "relaxed_in": "r²SCAN+rVV10", "starting_structure": "a calculated one from the Alexandria database"}, "ground_state": {"method": "r²SCAN+rVV10", "program": "dft", "energy_above_hull_meV_per_atom": 9, "magnetic_order": "antiferromagnetic"}, "notes_on_the_results": {"notes": ["Spin–orbit coupling, which is left out, takes much of r²SCAN+rVV10's gap, so the real masses may be far from these, and even several times lighter.", "Holes: 45.9 mₑ along b, 67 along a and 2200 normal to the ab plane, with a harmonic mean of 81. Their density-of-states mass, with all bands and valleys, is 16.2 mₑ. At the edge's own wavevector, the next band of its spin lies 0.10 eV lower. Among the states within 0.1 eV of the edge, that vertical distance falls to about 0.05 eV.", "The gap of these bands, 0.34 eV, is well under HSE06's, 1.17, so their edges may be other states than the real ones, or have other shapes.", "The magnetic cell is twice as large as the crystal's primitive cell. That folds the bands, so the next band can be the same one, brought from another wavevector."]}, "run_times": {"this_property": ["r²SCAN+rVV10 single point with band energies, 5 runs (24 atoms, 60 k-points, spin-polarised): from 2.4 min (bands at 46 k-points) to 8.7 min (bands at 320 k-points) on 16 vCPUs (Intel Xeon), summing to 28 min.", "BoltzTraP2, band interpolation and Boltzmann transport (24 atoms, 10 bands, 541 irreducible k-points): 6 s on 4 vCPUs (AMD EPYC).", "Together these used 7.4 vCPU-hours."]}}